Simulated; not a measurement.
{"formula": "Ca6TaO8", "space_group": "Fm-3m", "property": "optical response and colour of a metal", "method": {"name": "r²SCAN", "program": "dft", "known_error": "In our tests on 21 metals, its reflectance near 633 nm missed the measured one by 4 percentage points in the median, but by 19 to 28 in copper, TiN and AuAl₂, and in an earlier test by 38 in VN."}, "notes": ["The spectrum is that of independent particles, without local fields or spin–orbit coupling. The free electrons' damping isn't calculated, but taken as 0.1 eV. The transitions between bands are smeared by 0.1 eV, and their lifetimes, which would smooth peaks and dips, are left out.", "A reflectance is a flat surface's at normal incidence, and the colour is that of its mirror reflection in daylight. They and ε are means over polarisations. The film is free-standing and has that mean ε, and the sunlight is AM1.5G. The sphere is far smaller than the wavelength, and a value for a range is a mean over photon energy. The dip is the lowest clear local minimum from 390 to 750 nm, and its place is only rough.", "These are the figures of the magnetic order that is given, and can change much with that order. The plasma energy and colour can be far off if the moments are false.", "The lowest plasmon is taken as the first energy at which ε₁ rises through zero with an ε₂ under 2, or under 5 if that zero is sharp. The strongest peak of energy loss can lie far higher.", "The remaining notes are on the crystal's structure and ground state.", "Without a U, r²SCAN can turn an insulating oxide or halide with moments into a metal.", "r²SCAN can give a metal moments that are too large, or that the real one lacks, and can choose the wrong order."], "caution": "The crystal's structure or ground state is in some doubt; see the notes after the results.", "structure": {"cell": {"a": 9.482}, "sites": [["Ca", "24d", 0, 0.25, 0.25], ["Ta", "4a", 0, 0, 0], ["O", "8c", 0.25, 0.25, 0.25], ["O", "24e", 0.2162, 0, 0]], "relaxed_in": "r²SCAN", "starting_structure": "a calculated one from the Alexandria database"}, "values": {"unscreened_plasma_energy_of_free_electrons_eV": 2.09, "lowest_plasmon_eV": 1.15, "interband_onset_eV": null, "width_of_clear_window_above_plasmon_eV": 0.32, "reflectance_percent": {"450 nm": 8, "550 nm": 5, "633 nm": 3, "650 nm": 2}, "permittivity_at_633_nm": {"ε1": 2.0, "ε2": 0.08}, "dip_in_reflectance": {"wavelength_nm": 700, "reflectance_percent": 1}, "interband_ε2": {"0.5 eV": 0.43, "0.75 eV": 0.45, "1 eV": 0.68, "1.25 eV": 0.74, "1.5 eV": 1.1, "2 eV": 0.01, "3 eV": 0.24, "5 eV": 0.14}, "colour_CIELAB": {"L*": 27, "a*": -4, "b*": -11, "C*": 11}, "sunlight_absorbed_by_an_opaque_piece_percent": 83, "daylight_through_a_10_nm_film_percent": 98, "absorption_of_a_small_sphere_in_water_um2_per_um3": {"400 to 700 nm": 0.81, "700 to 1350 nm": 9.2}, "mean_interband_ε2_from_800_to_2500_nm": 0.63}, "ground_state": {"method": "r²SCAN", "program": "dft", "energy_above_hull_meV_per_atom": 77, "magnetic_order": "ferromagnetic", "kind_of_order_is_decided_in_this_method": false}, "notes_on_the_results": {"notes": ["With the transitions between bands, the lowest plasmon lies at 1.15 eV, where the mean ε₁ rises through zero and ε₂, with the free electrons' part, is 1.2.", "Up to 8 eV, the mean ε₂ of the transitions between bands has local peaks of 1.2 at 1.5 eV, 0.25 at 3.0 eV and 4.4 at 6.4 eV. It is already over 1 at 0.3 eV, the lowest energy that is looked at, so no onset is given. But it falls under 1 higher up. Counting only energies below 5 eV, it stays there longest from 1.61 eV, and that stretch ends at 5.36 eV. It stays under 1 from the plasmon up to 1.47 eV, which is a clear window of 0.32 eV.", "Between 0.5 and 5 eV, a small sphere of it in water absorbs with its most prominent peak at 0.82 eV, where its cross-section for each volume is 62 μm² per μm³ and ε is −3.3 + 1.4i. The sphere's plasmon needs ε₁ near −3.5 and a small ε₂.", "The remaining notes are on the crystal's structure and ground state.", "The magnetic order is undecided, since the lowest states are too close to rank with confidence.", "The ground state's Fermi level lies about 0.4 eV above a gap of about 4.5 eV, with 1 electron between them for every 15 atoms."]}, "run_times": {"this_property": ["r²SCAN single point with independent-particle optics (15 atoms, 432 k-points, 101 empty bands, spin-polarised): 16 min on 4 vCPUs (AMD EPYC)."]}}